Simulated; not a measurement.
{"conductor": "Cu (fcc)", "space_group": "Fm-3m (225)", "shape": "a free-standing (110) film", "atoms_in_the_bare_cut's_repeat": "Cu6", "cover_on_the_upper_face": "O", "nominal_thickness_nm_at_r²SCAN's_lattice": 0.76, "series": ["The (110) films of Cu (fcc), with O on the upper face", "Covers on the 0.76 nm (110) film of Cu (fcc)"], "about": "The ballistic conductance counts the channels that are open along the current, with the atoms at rest. It's the most that this perfect periodic structure could pass, with ideal contacts, and isn't a resistivity: a real line conducts far less once it's longer than a mean free path, and roughness can scatter its surface's states most.", "method": "Plane-wave PAW DFT in VASP, in r²SCAN, PBEsol and RPBE, at 450 eV, with the datasets O and Cu, about 13 Å of vacuum and no dipole correction. The structure is r²SCAN's, and in PBEsol and RPBE it's scaled evenly to that method's own bulk volume, without being relaxed again. The self-consistent run, which gives the work function, has a Gaussian smearing of 0.06 eV, and k-points that span 96 Å or more. In its fixed potential we took the bands and their slopes at 126 k-points in r²SCAN. Our own script then continued each level linearly across its cell of that mesh, found the chemical potential at 300 K, and averaged the number of open channels over the electrons' energies. The bulk's values are calculated likewise, along the same direction. The nominal thickness is that of a layer that holds the conductor's atoms at the bulk's mean volume for an atom. The adsorption energy is over the bare film and half of a molecule of O2, at 0 K and with no zero-point energy, so a negative one binds. 1 fΩ m² is 10⁻¹⁵ Ω m², and one quantum is 77.5 µS.", "structure_found_by": "It's a flat cut through the crystal. It keeps r²SCAN's bulk lattice along its plane, in the shortest repeat. PBEsol relaxed all its atoms, both as cut and from a shaken start with no symmetry. The shaken one ended no lower, to within 4 meV, so r²SCAN then relaxed the other. Longer repeats and other packings weren't searched, so it needn't be the lowest form, and a real film might reconstruct or break up. One O atom in each 2 of those repeats was then set on the upper face at 6 places in turn, and the whole film was shaken and relaxed in PBEsol. Those ended up to 0.13 eV apart, and r²SCAN relaxed the lowest, in any symmetry that it nearly had and that cost it no energy. It did the same for the next that was over 0.02 eV higher, and this is the lower of the two. Other coverages, other orders and starts beneath the face weren't tried. The cover has one atom in every 2 repeats of the bare film, or 5.5 per nm². It's perfectly ordered, so it changes the bands but scatters nothing. Its atoms lie 4.4 Å apart, in rows that are 4.1 Å apart and run at 55° to [1-10] and 35° to [001]. r²SCAN's relaxation has 0.1 eV of smearing, and k-points that span 40 Å or more. With those it also tried a start with parallel moments and one with mixed signs. No moment of 0.1 μB stayed that lowers the cell by 3 meV, so the final runs start with no spin.", "tests": "Our sums gave free electrons' exact conductance within 1% in one, two and three dimensions, but they can miscount at a node or a small gap, usually upwards, unless the mesh there is very fine. Several metals' bulk conductances are within about 1% of those that a second code, our DFT code, gave by another method, and CoSi's and CuAl2's within 3%. A finer mesh moved most tested bulks' by at most about 1%. In seven films, of Cu, Ru, Mo, NiAl, MoP, CoSi and NbAs, a cutoff of 600 eV, 5 Å more vacuum, denser k-points or a finer mesh for the bands moved r²SCAN's conductance by at most 1.1%, its excess energy by 0.4% and its work function by 0.03 eV (0.7%). ", "lab_check": "The conductance hasn't been checked against measurements. The work functions missed our check, on 24 clean faces of ten elements, in films of 1.5 nm or more, against Derry, Kern and Worth's recommended values (as arXiv:1902.07811 quotes them). On average r²SCAN's were 0.28 eV (5.9%) off, PBEsol's 0.20 eV (4.2%) and RPBE's 0.41 eV (8.7%), mostly too low, where our mark was 5%. Their changes between faces were 38 to 43% off, against a mark of 35%, though about 89% had the right sign.", "results": {"r²SCAN": {"ballistic_conductance_along": {"[1-10]": {"in_quanta_of_2e2_over_h_per_nm_of_width": 7.32, "per_area_of_the_cross_section_per_fOhm_m2": 0.747, "the_bulk's_per_fOhm_m2": 1.17, "over_the_bulk's": 0.636, "over_the_bare_film's": 0.562, "quanta_with_the_chemical_potential_shifted_by_eV": {"-0.2": 5.49, "-0.1": 7.22, "+0.1": 6.34, "+0.2": 6.51}, "conductivity_over_the_bulk's_if_all_states_had_one_lifetime": 0.366}, "[001]": {"in_quanta_of_2e2_over_h_per_nm_of_width": 6.3, "per_area_of_the_cross_section_per_fOhm_m2": 0.643, "the_bulk's_per_fOhm_m2": 1.11, "over_the_bulk's": 0.581, "over_the_bare_film's": 0.612, "quanta_with_the_chemical_potential_shifted_by_eV": {"-0.2": 5.09, "-0.1": 5.95, "+0.1": 5.7, "+0.2": 5.57}, "conductivity_over_the_bulk's_if_all_states_had_one_lifetime": 0.284}}, "density_of_states_at_the_chemical_potential_per_eV_and_atom_of_the_conductor": 0.446, "the_bulk's_density_of_states": 0.282, "mean_of_the_two_faces'_work_functions_eV": 4.98, "adsorption_energy_eV_per_atom": -1.72}, "PBEsol": {"lengths_scaled_by": 0.9966, "ballistic_conductance_along": {"[1-10]": {"in_quanta_of_2e2_over_h_per_nm_of_width": 7.2, "per_area_of_the_cross_section_per_fOhm_m2": 0.738, "the_bulk's_per_fOhm_m2": 1.18, "over_the_bulk's": 0.623, "over_the_bare_film's": 0.548, "quanta_with_the_chemical_potential_shifted_by_eV": {"-0.2": 5.39, "-0.1": 7.08, "+0.1": 6.48, "+0.2": 6.64}, "conductivity_over_the_bulk's_if_all_states_had_one_lifetime": 0.355}, "[001]": {"in_quanta_of_2e2_over_h_per_nm_of_width": 6.21, "per_area_of_the_cross_section_per_fOhm_m2": 0.637, "the_bulk's_per_fOhm_m2": 1.12, "over_the_bulk's": 0.57, "over_the_bare_film's": 0.601, "quanta_with_the_chemical_potential_shifted_by_eV": {"-0.2": 5.04, "-0.1": 5.85, "+0.1": 5.81, "+0.2": 5.59}, "conductivity_over_the_bulk's_if_all_states_had_one_lifetime": 0.277}}, "density_of_states_at_the_chemical_potential_per_eV_and_atom_of_the_conductor": 0.455, "the_bulk's_density_of_states": 0.295, "mean_of_the_two_faces'_work_functions_eV": 5.04, "adsorption_energy_eV_per_atom": -1.68}, "RPBE": {"lengths_scaled_by": 1.0272, "ballistic_conductance_along": {"[1-10]": {"in_quanta_of_2e2_over_h_per_nm_of_width": 7.21, "per_area_of_the_cross_section_per_fOhm_m2": 0.717, "the_bulk's_per_fOhm_m2": 1.12, "over_the_bulk's": 0.641, "over_the_bare_film's": 0.578, "quanta_with_the_chemical_potential_shifted_by_eV": {"-0.2": 4.94, "-0.1": 6.58, "+0.1": 6.25, "+0.2": 6.44}, "conductivity_over_the_bulk's_if_all_states_had_one_lifetime": 0.366}, "[001]": {"in_quanta_of_2e2_over_h_per_nm_of_width": 6.18, "per_area_of_the_cross_section_per_fOhm_m2": 0.615, "the_bulk's_per_fOhm_m2": 1.05, "over_the_bulk's": 0.585, "over_the_bare_film's": 0.628, "quanta_with_the_chemical_potential_shifted_by_eV": {"-0.2": 4.85, "-0.1": 5.74, "+0.1": 5.46, "+0.2": 5.41}, "conductivity_over_the_bulk's_if_all_states_had_one_lifetime": 0.277}}, "density_of_states_at_the_chemical_potential_per_eV_and_atom_of_the_conductor": 0.507, "the_bulk's_density_of_states": 0.309, "mean_of_the_two_faces'_work_functions_eV": 4.82, "adsorption_energy_eV_per_atom": -1.27}}, "agreement_on_the_conductance_per_area": {"[1-10]": {"range_across_methods_as_percent_of_their_mean": 4, "it_is": "below the bulk's in every method"}, "[001]": {"range_across_methods_as_percent_of_their_mean": 5, "it_is": "below the bulk's in every method"}}, "inside_the_film": {"about": "In r²SCAN. The shares of the conductance along [1-10] weigh each state by its projections on the atoms' spheres, which favour d orbitals.", "layers": 6, "spacings_of_the_top_layers_in_the_bulk_and_here_A": [[1.264, 1.226], [1.264, 1.286], [1.264, 1.248]], "the_cover": {"atoms_per_nm2": 5.5, "height_over_the_conductor's_highest_atom_A": 0.72, "bonds_within_1.25_times_its_shortest_A": {"Cu": [1.84, 1.84, 2.04]}, "percent_of_the_conductance": 8.0}, "percent_of_the_conductance_by_layer_from_the_top": [["Cu2", 16.1], ["Cu2", 14.4], ["Cu2", 15.0], ["Cu2", 15.5], ["Cu2", 16.0], ["Cu2", 15.1]]}, "structure_in_r²SCAN": {"repeat_A": [[2.5284, 3.5756, 0.0], [-2.5284, 3.5756, 0.0]], "currents'_directions": {"[1-10]": [1.0, 0.0, 0.0], "[001]": [0.0, 1.0, 0.0]}, "atoms_A": [["Cu", 1.358, 1.713, 7.624], ["Cu", 0.098, -0.078, 8.783], ["Cu", 1.358, 1.709, 10.076], ["Cu", 0.103, -0.09, 11.351], ["Cu", 1.358, 1.707, 12.57], ["Cu", 0.158, -0.088, 13.863], ["Cu", 1.358, 5.282, 7.653], ["Cu", 0.09, 3.498, 8.783], ["Cu", 1.358, 5.271, 10.128], ["Cu", 0.085, 3.485, 11.351], ["Cu", 1.358, 5.321, 12.704], ["Cu", 0.03, 3.488, 13.863], ["O", -1.17, 0.966, 14.585]]}, "run_times": ["r²SCAN relaxation of a bulk crystal, in VASP (1 atoms): 18 s on 16 vCPUs (AMD EPYC).", "r²SCAN bands of a bulk crystal, in VASP (1 atoms): 175 s on 16 vCPUs (AMD EPYC).", "PBEsol relaxation of a bulk crystal, in VASP, 2 runs (1 atoms): 5 to 10 s each on 16 vCPUs (AMD EPYC).", "PBEsol bands of a bulk crystal, in VASP (1 atoms): 83 s on 16 vCPUs (AMD EPYC).", "RPBE relaxation of a bulk crystal, in VASP, 2 runs (1 atoms): 6 to 14 s each on 16 vCPUs (AMD EPYC).", "RPBE bands of a bulk crystal, in VASP (1 atoms): 78 s on 16 vCPUs (AMD EPYC).", "PBEsol relaxation of a film, in VASP, 10 runs (6 to 13 atoms): 51 to 3,205 s each on 16 vCPUs (AMD EPYC, Intel Xeon).", "r²SCAN relaxation of a film, in VASP, 3 runs (6 to 13 atoms): 407 to 737 s each on 16 vCPUs (AMD EPYC).", "r²SCAN single point of a film, in VASP, 7 runs (6 to 13 atoms): 251 to 935 s each on 16 vCPUs (AMD EPYC).", "r²SCAN bands of a film, in VASP, 2 runs (6 to 13 atoms): 1,733 to 2,262 s each on 16 vCPUs (AMD EPYC, Intel Xeon).", "r²SCAN single point of a bulk crystal, in VASP (1 atoms): 209 s on 16 vCPUs (AMD EPYC).", "PBEsol bands of a film, in VASP, 2 runs (6 to 13 atoms): 800 to 955 s each on 16 vCPUs (AMD EPYC).", "PBEsol single point of a bulk crystal, in VASP (1 atoms): 167 s on 16 vCPUs (AMD EPYC).", "RPBE bands of a film, in VASP, 2 runs (6 to 13 atoms): 725 to 1,643 s each on 16 vCPUs (AMD EPYC, Intel Xeon).", "RPBE single point of a bulk crystal, in VASP (1 atoms): 144 s on 16 vCPUs (AMD EPYC).", "PBEsol relaxation of a film, in VASP, which ended unfinished (13 atoms): 2,308 s on 16 vCPUs (AMD EPYC).", "r²SCAN relaxation of a molecule, in VASP, 2 runs (2 atoms): 24 to 63 s each on 16 vCPUs (AMD EPYC).", "r²SCAN single point of a molecule, in VASP (2 atoms): 34 s on 16 vCPUs (AMD EPYC).", "PBEsol single point of a film, in VASP (6 atoms): 209 s on 16 vCPUs (AMD EPYC).", "PBEsol relaxation of a molecule, in VASP, 2 runs (2 atoms): 14 to 30 s each on 16 vCPUs (AMD EPYC).", "PBEsol single point of a molecule, in VASP (2 atoms): 14 s on 16 vCPUs (AMD EPYC).", "RPBE single point of a film, in VASP (6 atoms): 251 s on 16 vCPUs (AMD EPYC).", "RPBE relaxation of a molecule, in VASP, 2 runs (2 atoms): 17 to 28 s each on 16 vCPUs (AMD EPYC).", "RPBE single point of a molecule, in VASP (2 atoms): 13 s on 16 vCPUs (AMD EPYC)."]}